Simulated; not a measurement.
{"formula": "Co3MnS4", "space_group": "P-43m", "property": "Bader charges", "method": {"name": "r²SCAN, with Bader's analysis of the density", "program": "our DFT code", "known_error": "In our tests on over 100 crystals, our DFT code's and VASP's mean charges of an element differed by 0.01 e in the median, and by about 0.3 e at most, in perchlorates, where our DFT code's match a calculation with all the electrons."}, "notes": ["A Bader charge is not an oxidation state: in a salt it's usually smaller, and in an alloy it also counts how the atoms share the space.", "Our own script averages the atoms' charges, and gives any maximum of the density on a bond between two like atoms of a non-metal or metalloid to those atoms.", "The remaining notes are on the crystal's structure and ground state.", "r²SCAN's large moments can open a gap in a chalcogenide or pnictide of Fe, Co or Ni that is really a metal, as FeSe is, though a real gap may also be over twice as wide.", "r²SCAN can choose the wrong magnetic order, or give one to a crystal that really has none."], "structure": {"cell": {"a": 5.367}, "sites": [["Co", "3c", 0, 0.5, 0.5], ["Mn", "1b", 0.5, 0.5, 0.5], ["S", "4e", 0.2562, 0.2562, 0.2562]], "relaxed_in": "r²SCAN", "starting_structure": "a calculated one from the Alexandria database"}, "values": {"mean_charges_e": {"Co": 0.83, "Mn": 1.02, "S": -0.88}, "mean_basin_volumes_Å3": {"Co": 12.8, "Mn": 10.5, "S": 26.4}}, "ground_state": {"method": "r²SCAN", "program": "our DFT code", "energy_above_hull_meV_per_atom": 132, "magnetic_order": "ferrimagnetic"}, "run_times": {"this_property": ["Our DFT code, r²SCAN single point with Bader charges (8 atoms, 864 k-points, spin-polarised): 1.7 min on 4 vCPUs (AMD EPYC)."]}}